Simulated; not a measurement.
{"formula": "YBi(PO4)2", "space_group": "I-4m2", "property": "doping limits", "method": {"name": "r²SCAN supercells of the charged native defects, at one k-point, corrected for their size, and set against HSE06's band edges", "program": "VASP 6.6.1, with our DFT code for the band edges and the permittivity, and pydefect 0.10.1 for the correction", "known_error": "Where two crystals' limits differed by 0.75 eV or more, the one with the lower value had reached the higher measured carrier density in 26 of 26 p-type pairs, mostly against three oxides, and 36 of 47 n-type ones, and in wide gaps the limits can be too hopeful by 0.7 eV or more."}, "notes": ["The limits are from vacancies of Y, Bi, P and O; the vacancy of a whole PO₄ ion; interstitial Y, Bi, P and O; the antisites O on Y, O on Bi, O on P, Y on O, Bi on O, Bi on Y, P on O, P on Y, P on Bi and Y on P. Net charges are in brackets, with any spin. With its electrons paired, each is taken at its usual charges, or, if it has none, at growing charges of both signs, up to one that is too great for it, and beyond 4 only as far as its ions' full charges lead. Unpaired electrons are tried where one of those states has a level for them. A listed state needn't be the defect's stable one anywhere in the gap, and at a high charge may include carriers that the host traps beside it. No molecular ion was calculated as an interstitial. The supercell has 72 atoms, and its images lie 9.9 Å apart. There, at one mean-value k-point, away from Γ, VASP relaxed 173 defect structures with PBEsol, and then, with r²SCAN, each defect's best at each charge that it held. A relaxation stops, often at its first step in the second functional, once it is predicted to gain under 4 meV more in the first or 8 meV in the second, and that gain is counted. One that runs out of steps may have up to 50 meV left. The size correction (after Kumagai and Oba) uses a static permittivity of 13.4 to 16.6 by axis.", "A limit is the Fermi level at which the first of these native defects costs nothing, and says nothing of whether a dopant dissolves or is shallow.", "The remaining notes are on the crystal's structure and ground state.", "With spin–orbit coupling a gap in r²SCAN is usually too narrow, so it needn't be nearer the real one than the gap without."], "caution": "Some of these results are doubtful; see the notes after them.", "values": {"host_band_gap_eV": 6.24, "p_type_limit_above_valence_band_eV": 0.76, "n_type_limit_below_conduction_band_eV": 2.5, "growth_for_these_limits": "the best for each doping"}, "structure": {"cell": {"a": 7.015, "c": 6.11}, "sites": [["Y", "2a", 0, 0, 0], ["Bi", "2c", 0, 0.5, 0.25], ["P", "2b", 0, 0, 0.5], ["P", "2d", 0, 0.5, 0.75], ["O", "8i", 0.1696, 0, 0.6606], ["O", "8i", 0.3247, 0, 0.0966]], "relaxed_in": "r²SCAN", "starting_structure": "a calculated one, made by putting other elements into a structure from the Materials Project or the Crystallography Open Database and relaxing it with the learned potential PET-OMat"}, "ground_state": {"method": "r²SCAN", "program": "our DFT code", "energy_above_hull_meV_per_atom": 22, "magnetic_order": "none"}, "notes_on_the_results": {"notes": ["Aligned by the mean electrostatic potential, HSE06's valence-band top lies 0.58 eV below r²SCAN's, and its conduction-band bottom 0.23 eV above r²SCAN's, whose gap is 5.43 eV with the supercell's settings. These values leave out spin–orbit coupling, which narrows the ground state's gap by 1.26 eV. The chemical potentials are bounded by the crystal's competing phases, calculated in our DFT code with r²SCAN at 0 K, and by O₂ at 1000 K and 1 bar, with free energies from CODATA and the NIST-JANAF tables. Any lower form of its own formula is ignored. These energies put the crystal 22 meV per atom above its competing phases of other formulas, which is within the functional's error, so it is taken as level with them, which narrows the chemical potentials' range or fixes them.", "p-type limit: 0.76 eV, counted from the valence-band top into the gap. With the Fermi level there, the O vacancy (2+) costs nothing. This is with chemical potentials, counted from the elements at 0 K, of −10.41 eV for Y, −3.13 eV for Bi, −5.00 eV for P and −1.10 eV for O, in equilibrium with O₂ gas at 1000 K and 1 bar, solid BiPO₄ from the Materials Project, solid YPO₄ from the Materials Project and solid YP₅O₁₄ from the Materials Project.", "In that growth, with the Fermi level at the valence-band top, the formation energies, in the order in which the donors would pin it, are −1.51 eV for the O vacancy (2+), −1.84 eV for the PO₄ vacancy (3+), −1.07 eV for the O vacancy (3+, spin 1/2), −1.11 eV for Bi on O (5+), 0.21 eV for interstitial P (5+), 0.40 eV for Y on O (5+), 0.80 eV for P on O (5+), 1.00 eV for Bi on O (4+, spin 1/2), 0.80 eV for interstitial Y (3+), 0.88 eV for interstitial Bi (3+), 3.53 eV for P on O (7+), 2.07 eV for interstitial P (4+, spin 1/2), 2.88 eV for P on O (4+, spin 1/2), 3.30 eV for Y on O (4+, spin 1/2), 1.95 eV for the PO₄ vacancy (2+, spin 1/2), 1.99 eV for P on Y (2+), 2.35 eV for P on Bi (2+), 3.67 eV for Bi on O (3+), 4.31 eV for P on O (3+), 4.55 eV for Y on O (3+), 3.64 eV for interstitial Bi (2+, spin 1/2), 3.73 eV for interstitial Y (2+, spin 1/2), 2.27 eV for the O vacancy (+, spin 1/2), 8.54 eV for O on P (3+), 6.05 eV for Bi on O (2+, spin 1/2), 6.32 eV for P on O (2+, spin 1/2), 7.34 eV for Y on O (2+, spin 1/2), 3.82 eV for P on Bi (+, spin 1/2), 3.90 eV for P on Y (+, spin 1/2), 9.09 eV for O on P (2+, spin 1/2), 8.08 eV for P on O (+), 8.46 eV for Bi on O (+), 9.83 eV for O on P (+) and 10.66 eV for Y on O (+). Where a defect costs more at a greater charge, by these energies it never takes that charge with the Fermi level in the gap. For a lower form of P on O (5+) there is only a rough estimate from PBEsol, by which it would pin the Fermi level later. Around the O vacancy (2+), one P atom nearby moves 1.0 Å away from the site, and then has 4 O at 1.51 to 1.67 Å.", "n-type limit: 2.50 eV, counted from the conduction-band bottom into the gap. With the Fermi level there, the Y vacancy (3−) costs nothing. This is with chemical potentials, counted from the elements at 0 K, of −7.27 eV for Y, 0.00 eV for Bi, 0.00 eV for P and −3.13 eV for O, in equilibrium with elemental Bi, elemental P, solid BiPO₄ from the Materials Project and solid YPO₄ from the Materials Project.", "In that growth, with the Fermi level at the conduction-band bottom, the formation energies, in the order in which the acceptors would pin it, are −7.50 eV for the Y vacancy (3−), −6.71 eV for the Bi vacancy (3−), −8.16 eV for O on Y (5−), −5.30 eV for O on Y (4−, spin 1/2), −6.35 eV for O on Bi (5−), −5.15 eV for the P vacancy (5−), −6.84 eV for O on P (7−), −3.77 eV for O on Bi (4−, spin 1/2), −1.79 eV for interstitial O (2−), −3.63 eV for O on P (6−, spin 1/2), −1.68 eV for O on Y (3−), −2.03 eV for the P vacancy (4−, spin 1/2), −0.93 eV for the Bi vacancy (2−, spin 1/2), −1.27 eV for O on P (5−), −0.72 eV for O on Bi (3−), −0.71 eV for P on O (3−), −0.74 eV for P on O (4−, spin 1/2), 0.26 eV for P on O (2−, spin 1/2), 1.39 eV for O on P (4−, spin 1/2), 0.77 eV for P on O (−), 2.02 eV for Y on P (2−), 2.17 eV for O on Y (2−, spin 1/2), 2.78 eV for O on Bi (2−, spin 1/2), 6.38 eV for Y on O (4−, spin 1/2), 4.85 eV for O on P (3−), 3.71 eV for Bi on O (2−, spin 1/2), 1.97 eV for interstitial O (−, spin 1/2), 8.66 eV for Y on O (3−), 8.30 eV for O on P (2−, spin 1/2), 9.10 eV for Y on O (2−, spin 1/2), 4.55 eV for Bi on O (−), 6.96 eV for Y on P (−, spin 1/2), 7.37 eV for O on Y (−), 7.52 eV for O on Bi (−), 10.23 eV for Y on O (−) and 13.08 eV for O on P (−). For a lower form of O on Y (5−), a lower form of O on P (7−), a lower form of Y on O (3−), Bi on O (3−) and Bi on O (4−) there is only a rough estimate from PBEsol, by which each would pin the Fermi level later. Around the Y vacancy (3−), its 8 nearest O (at first 2.35 to 2.39 Å away) move about 0.15 Å outwards.", "HSE06 often falls short in a gap this wide. DD-RSH-CAM, a hybrid whose exact exchange follows the crystal's screening in r²SCAN, puts the band edges 7.7 eV apart, by our DFT code and without spin–orbit coupling. In oxides that is often 0.5 eV or more too wide. With its edges in place of HSE06's, the same defects would give an n-type limit of 3.01 eV. In our tests on four oxides and nitrides, published n-type limits lay within about 0.2 eV of DD-RSH-CAM's, and three p-type ones between the two hybrids'.", "Interstitial Bi (5+), interstitial Bi (4+), O on Y (+), O on Bi (+), Bi on Y (2+), Bi on Y (+) and P on O (6+) are left out, since each doesn't hold that charge here, and takes electrons from the valence band or from distant atoms. Whether a defect holds a charge was tested only in PBEsol or r²SCAN, so a state that is left out might be held with the Fermi level between r²SCAN's band edge and HSE06's. One of the runs for O on Bi (5−) gave no usable energy, so a cheaper form may have been missed. A hole or an electron in a wide orbital that is made of a band's own states is taken to move with that band's edge from r²SCAN to HSE06. The formation energies above include that change, which is 0.58 eV for the O vacancy (3+, spin 1/2) and 0.58 eV for the Bi vacancy (2−, spin 1/2).", "The remaining notes are on the crystal's structure and ground state.", "Without spin–orbit coupling, a wide gap in r²SCAN of an oxide of Bi is typically within about 10% of the measured edge of absorption."]}, "run_times": {"this_property": ["Our DFT code, r²SCAN single point (12 atoms, 4×4×4 k-mesh): 8 s on 4 vCPUs (AMD EPYC).", "Our DFT code, HSE06 single point with band energies (12 atoms, 32 k-points, bands at 2 k-points): 12 s on 16 vCPUs (AMD EPYC).", "Our DFT code, r²SCAN single point with band energies (12 atoms, 5×5×5 k-mesh, bands at 4 k-points): 9 s on 4 vCPUs (Intel Xeon).", "Our DFT code, r²SCAN DFPT Γ-point phonons, permittivity and Born charges with their ground state (12 atoms, 4×4×4 k-mesh, further k-points of its own for the field's response): 21 s on 16 vCPUs (AMD EPYC).", "pydefect, finite-size charge corrections, 247 runs: 1 to 3 s each on 4 vCPUs, summing to 8.3 min.", "Our DFT code, r²SCAN DFPT permittivity and Born charges with their ground state (12 atoms, 4×4×4 k-mesh, further k-points of its own for the field's response): 25 s on 4 vCPUs (AMD EPYC).", "Our DFT code, RPA@r²SCAN dielectric matrix at one q-point with its ground state (12 atoms, 4 k-points, 627 empty bands, 150 eV screening cutoff): 8 s on 16 vCPUs (AMD EPYC).", "Our DFT code, DD-RSH-CAM single point (12 atoms, 32 k-points): 19 s on 16 vCPUs (Intel Xeon).", "Our DFT code, DD-RSH-CAM's screened stand-in single point with band energies (12 atoms, 32 k-points, bands at 2 k-points): 32 s on 16 vCPUs (Intel Xeon).", "Its runs, timed or not, include those on the perfect crystal, and any on an element, but not those behind its hull of competing phases."]}}